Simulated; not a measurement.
{"formula": "MoPd6In", "space_group": "P4/mmm", "property": "Bader charges", "method": {"name": "r²SCAN, with Bader's analysis of the density", "program": "our DFT code", "known_error": "In our tests on over 100 crystals, our DFT code's and VASP's mean charges of an element differed by 0.01 e in the median, and by about 0.3 e at most, in perchlorates, where our DFT code's match a calculation with all the electrons."}, "notes": ["A Bader charge is not an oxidation state: in a salt it's usually smaller, and in an alloy it also counts how the atoms share the space.", "Our own script averages the atoms' charges, and gives any maximum of the density on a bond between two like atoms of a non-metal or metalloid to those atoms.", "Electrons between the atoms, as in an electride, count as an atom's unless the density has a maximum there.", "The remaining notes are on the crystal's structure and ground state.", "r²SCAN can give a metal moments that are too large, or that the real one lacks, and can choose the wrong order."], "values": {"mean_charges_e": {"Mo": 1.05, "Pd": -0.31, "In": 0.8}, "mean_basin_volumes_Å3": {"Mo": 13.6, "Pd": 15.8, "In": 14.8}}, "structure": {"cell": {"a": 3.946, "c": 7.931}, "sites": [["Mo", "1a", 0, 0, 0], ["Pd", "1c", 0.5, 0.5, 0], ["Pd", "1d", 0.5, 0.5, 0.5], ["Pd", "4i", 0, 0.5, 0.2386], ["In", "1b", 0, 0, 0.5]], "relaxed_in": "r²SCAN", "starting_structure": "a calculated one from the Alexandria database"}, "ground_state": {"method": "r²SCAN", "program": "our DFT code", "energy_above_hull_meV_per_atom": 28, "magnetic_order": "antiferromagnetic"}, "run_times": {"this_property": ["Our DFT code, r²SCAN single point with Bader charges (16 atoms, 392 k-points, spin-polarised): 56 s on 16 vCPUs (Intel Xeon)."]}}